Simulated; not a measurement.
{"formula": "Rb2KTlCl4", "space_group": "P2/m", "property": "orbital make-up of the electronic states", "method": {"name": "r²SCAN+rVV10, with Löwdin's projections of the states", "program": "our DFT code", "known_error": "In our tests on 61 crystals, our DFT code and VASP agreed within 0.05 eV on a centre and 1 point on a share nine times in ten, but another choice of orbitals often changes a share by 10 to 60% of itself, and typically moves a centre by 0.1 eV, or by 0.3 for an early metal's d and 0.7 for a metal's p."}, "notes": ["Our DFT code projects the states on free atoms' orbitals, made orthogonal by Löwdin's method, and our own script averages over energy, so counts and shares are approximate.", "A shell's centre is the mean energy of the middle 80% of its filled states, over all its element's atoms, and its marks are the means around their 10% and 90% points. Its count includes its share of the bonds, so a formally empty shell has one too.", "Energies are from the valence-band top, and states are counted down to −17 eV. A shell may have gaps between its marks, so its centre is a mean and needn't be a level. Weight in a distant band can pull a mark far out, and the centre too.", "The shares of the highest filled and the lowest empty state are means over any states that are degenerate with them. Those within 0.3 eV can differ, since a flatter band nearby can outweigh that state.", "The rest of the states lies in shells that aren't named, such as most elements' outer s, or in no orbital, as between the atoms. Most metals' empty p shells aren't projected on, so their neighbours' counts and shares take in part of that weight.", "These states are calculated without spin–orbit coupling, which would split Rb 4p and Tl 6p.", "The remaining notes are on the crystal's structure and ground state.", "Without spin–orbit coupling, the gap in r²SCAN+rVV10 of a halide of Tl or Pb is typically about 10% too narrow.", "With spin–orbit coupling a gap in r²SCAN+rVV10 is usually too narrow, so it needn't be nearer the real one than the gap without."], "structure": {"cell": {"a": 7.845, "b": 4.54, "c": 7.891, "beta": 109.41}, "sites": [["Rb", "1a", 0, 0, 0], ["Rb", "1f", 0, 0.5, 0.5], ["K", "1e", 0.5, 0.5, 0], ["Tl", "1g", 0.5, 0, 0.5], ["Cl", "2m", 0.2608, 0, 0.7577], ["Cl", "2n", 0.2576, 0.5, 0.2478]], "relaxed_in": "r²SCAN+rVV10", "starting_structure": "a calculated one from the Alexandria database"}, "values": {"filled_shells": {"Rb 4p": {"electrons_per_atom": 6.0, "centre_eV": -9.14, "lower_mark_eV": -9.2, "upper_mark_eV": -9.0}, "K 3p": {"electrons_per_atom": 6.0, "centre_eV": -11.81, "lower_mark_eV": -11.9, "upper_mark_eV": -11.8}, "Tl 6s": {"electrons_per_atom": 1.9, "centre_eV": -2.9, "lower_mark_eV": -4.0, "upper_mark_eV": -0.1}, "Tl 6p": {"electrons_per_atom": 0.8, "centre_eV": null, "lower_mark_eV": null, "upper_mark_eV": -1.5}, "Cl 3p": {"electrons_per_atom": 5.7, "centre_eV": -1.41, "lower_mark_eV": -2.0, "upper_mark_eV": -0.9}}, "shares_within_0.3_eV_of_the_valence_band_top_percent": {"Cl 3p": 67, "Tl 6s": 30, "the rest": 3}, "shares_within_0.3_eV_of_the_conduction_band_bottom_percent": {"Tl 6p": 61, "Cl 3p": 5, "the rest": 34}, "shares_of_the_highest_filled_state_percent": {"Cl 3p": 67, "Tl 6s": 31, "the rest": 2}, "shares_of_the_lowest_empty_state_percent": {"Tl 6p": 58, "Cl 3p": 4, "the rest": 38}}, "ground_state": {"method": "r²SCAN+rVV10", "program": "our DFT code", "energy_above_hull_meV_per_atom": 14, "magnetic_order": "none"}, "notes_on_the_results": {"notes": ["Part of Tl 6p lies far down, among the s bands, which pull its lower mark down to −13.7 eV, and can pull its centre too, which comes out at −3.91 eV, so neither is given as a value.", "The highest energy at which Rb 4p holds most of the states is −8.97 eV, and the next band begins 4.95 eV above that. The highest energy at which K 3p holds most of the states is −11.72 eV, and the next band begins 2.25 eV above that."]}, "run_times": {"this_property": ["Our DFT code, r²SCAN+rVV10 single point with density of states (8 atoms, 96 k-points, 768-point k-mesh for the density of states): 33 s on 16 vCPUs (Intel Xeon)."]}}